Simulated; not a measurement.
{"formula": "LaNi", "space_group": "Cmcm", "property": "formation and cohesive energy", "units": {"formation energy": "eV per atom", "cohesive energy": "eV per atom"}, "notes": ["These energies are for 0 K, without zero-point motion, and without spin–orbit coupling unless their method names it.", "The starting structure is a calculated one from the Materials Project, with 4 atoms in the primitive cell.", "A method without structure_from relaxed the crystal itself. Its time sums all of its runs on this crystal, with any search of magnetic orders. A method with structure_from starts from that ground state, whose runs its time leaves out, and so does one with relaxed_again_from, which then relaxes the crystal by its own method. Runs on elements and free atoms, which many crystals share, are mostly left out too. Machines differ, so like runs' times can differ severalfold. K-points are counted before symmetry."], "notes_on_several_methods": [{"methods": ["B3LYP", "HSE06", "HSE06+D3", "HSEsol", "PBE0", "r²SCAN0", "r²SCANh"], "note": "Elemental Ni's magnetic order and energy are in doubt, since its d orbitals have several states. In our tests in HSE06, a ferromagnet of lower symmetry lay 0.05 eV per atom below the cubic one that was compared."}], "calculated": {"learned potentials": [{"method": "MACE-MPA-0 (a learned potential that was trained on PBE), at its own relaxed structure and not DFT's", "program": "UPET 0.3.1; MACE 0.3.16; ASE 3.30", "values": {"formation energy": -0.339}, "vCPU_hours": 0.86, "longest_run": "The learned potentials MACE-MPA-0, PET-MAD, PET-OMat and PET-OMATPES, relaxation in each (24 atoms): 60 s on 4 vCPUs (AMD EPYC)", "time_is_shared_with": ["PET-OMATPES", "PET-OMat"]}, {"method": "PET-OMat (a learned potential that was trained on PBE), at its own relaxed structure and not DFT's", "program": "UPET 0.3.1; MACE 0.3.16; ASE 3.30", "values": {"formation energy": -0.322}, "vCPU_hours": 0.86, "longest_run": "The learned potentials MACE-MPA-0, PET-MAD, PET-OMat and PET-OMATPES, relaxation in each (24 atoms): 60 s on 4 vCPUs (AMD EPYC)", "time_is_shared_with": ["PET-OMATPES", "MACE-MPA-0"]}, {"method": "PET-OMATPES (a learned potential that was trained on r²SCAN), at its own relaxed structure and not DFT's", "program": "UPET 0.3.1; MACE 0.3.16; ASE 3.30", "values": {"formation energy": -0.277}, "vCPU_hours": 0.86, "longest_run": "The learned potentials MACE-MPA-0, PET-MAD, PET-OMat and PET-OMATPES, relaxation in each (24 atoms): 60 s on 4 vCPUs (AMD EPYC)", "time_is_shared_with": ["PET-OMat", "MACE-MPA-0"]}], "the local density approximation": [{"method": "LDA", "program": "our DFT code", "notes": ["Its PAW files were made for PBE, and in tests two programs' LDA formation energies typically differed by 0.01 eV per atom, and by 0.02 in oxides."], "values": {"formation energy": -0.291}, "vCPU_hours": 0.24, "longest_run": "Our DFT code, LDA relaxation (4 atoms, 480 k-points, 6 steps): 17 s on 4 vCPUs (AMD EPYC)"}], "GGAs": [{"method": "AM05", "program": "VASP 6.6.1", "values": {"formation energy": -0.269}}, {"method": "BLYP", "program": "our DFT code", "values": {"formation energy": -0.457}, "vCPU_hours": 0.3, "longest_run": "Our DFT code, BLYP single point (8 atoms, 192 k-points, spin-polarised, light settings): 22 s on 4 vCPUs (AMD EPYC)"}, {"method": "PBE", "program": "VASP 6.6.1", "values": {"formation energy": -0.328}}, {"method": "PBE", "program": "our DFT code", "values": {"formation energy": -0.323}, "vCPU_hours": 0.33, "longest_run": "Our DFT code, PBE relaxation (4 atoms, 2,352 k-points, 7 steps): 29 s on 16 vCPUs (AMD EPYC)"}, {"method": "PBEsol", "program": "our DFT code", "values": {"formation energy": -0.286}, "vCPU_hours": 0.21, "longest_run": "Our DFT code, PBEsol relaxation (4 atoms, 400 k-points, 6 steps): 17 s on 4 vCPUs (AMD EPYC)"}, {"method": "PBEsol", "program": "VASP 6.6.1", "values": {"formation energy": -0.291}}, {"method": "revPBE", "program": "our DFT code", "values": {"formation energy": -0.329}, "vCPU_hours": 0.26, "longest_run": "Our DFT code, revPBE relaxation (4 atoms, 400 k-points, 6 steps): 18 s on 4 vCPUs (AMD EPYC)"}, {"method": "RPBE", "program": "our DFT code", "values": {"formation energy": -0.33}, "vCPU_hours": 0.31, "longest_run": "Our DFT code, RPBE single point (8 atoms, 192 k-points, spin-polarised, light settings): 29 s on 4 vCPUs (AMD EPYC)"}], "GGAs with dispersion forces": [{"method": "BEEF-vdW", "program": "VASP 6.6.1", "values": {"formation energy": -0.365}}, {"method": "optB86b-vdW", "program": "VASP 6.6.1", "values": {"formation energy": -0.343}}, {"method": "optB88-vdW", "program": "VASP 6.6.1", "values": {"formation energy": -0.399}}, {"method": "PBE+D3", "program": "our DFT code", "values": {"formation energy": -0.299}, "vCPU_hours": 0.33, "longest_run": "Our DFT code, PBE+D3 relaxation (4 atoms, 2,700 k-points, 7 steps): 36 s on 16 vCPUs (Intel Xeon)"}, {"method": "rev-vdW-DF2", "program": "VASP 6.6.1", "values": {"formation energy": -0.358}}, {"method": "revPBE+D3", "program": "our DFT code", "values": {"formation energy": -0.267}, "vCPU_hours": 0.27, "longest_run": "Our DFT code, revPBE+D3 single point (8 atoms, 192 k-points, spin-polarised, light settings): 27 s on 4 vCPUs (AMD EPYC)"}, {"method": "rVV10", "program": "VASP 6.6.1", "values": {"formation energy": -0.343}}, {"method": "vdW-DF-cx", "program": "VASP 6.6.1", "values": {"formation energy": -0.319}}, {"method": "vdW-DF2", "program": "VASP 6.6.1", "values": {"formation energy": -0.499}}, {"method": "vdW-DF3-opt2", "program": "VASP 6.6.1", "values": {"formation energy": -0.358}}, {"method": "BEEF-vdW, with its ensemble's spread", "program": "VASP 6.6.1", "relaxed_again_from": "r²SCAN", "uncertainty_of_the_calculation": {"formation energy": 0.11}, "values": {"formation energy": -0.365}}], "meta-GGAs": [{"method": "LAK", "program": "VASP 6.6.1", "values": {"formation energy": -0.14}, "notes_on_the_results": {"notes": ["Its formation energy is from double hcp La (space group P6_3/mmc, antiferromagnetic in LAK, unlike the real metal) and ferromagnetic fcc Ni (space group Fm-3m)."]}}, {"method": "MS2", "program": "VASP 6.6.1", "values": {"formation energy": -0.211}}, {"method": "revTPSS", "program": "VASP 6.6.1", "notes": ["In our tests this functional took one or more elements, which it isn't run on, to energies that seem too low by over 0.1 eV per atom. A compound could do the same."], "values": {"formation energy": -0.207}}, {"method": "r²SCAN", "program": "our DFT code", "values": {"formation energy": -0.264, "cohesive energy": 4.56}, "vCPU_hours": 0.41, "longest_run": "Our DFT code, r²SCAN relaxation (4 atoms, 2,352 k-points, 6 steps): 36 s on 16 vCPUs (Intel Xeon)"}, {"method": "r²SCAN", "program": "VASP 6.6.1", "values": {"formation energy": -0.262, "cohesive energy": 4.54}}, {"method": "r²SCAN", "program": "ABINIT 10.8.3", "values": {"formation energy": -0.266}}, {"method": "r²SCAN+D3", "program": "our DFT code", "values": {"formation energy": -0.254}, "vCPU_hours": 0.38, "longest_run": "Our DFT code, r²SCAN+D3 single point (8 atoms, 192 k-points, spin-polarised, light settings): 35 s on 4 vCPUs (Intel Xeon)"}, {"method": "r²SCAN+D4", "program": "our DFT code", "values": {"formation energy": -0.248}, "vCPU_hours": 0.33, "longest_run": "Our DFT code, r²SCAN+D4 single point (8 atoms, 192 k-points, spin-polarised, light settings): 38 s on 4 vCPUs (AMD EPYC)"}, {"method": "r²SCAN+rVV10", "program": "our DFT code", "values": {"formation energy": -0.251, "cohesive energy": 4.82}, "vCPU_hours": 0.38, "longest_run": "Our DFT code, r²SCAN+rVV10 single point (8 atoms, 210 k-points, spin-polarised, light settings): 25 s on 4 vCPUs (AMD EPYC)"}], "hybrid functionals": [{"method": "B3LYP", "program": "our DFT code", "values": {"formation energy": -0.456}, "vCPU_hours": 7.2, "longest_run": "Our DFT code, B3LYP single point (4 atoms, 288 k-points, spin-polarised): 14 min on 16 vCPUs (Intel Xeon)"}, {"method": "HSE06", "program": "our DFT code", "values": {"formation energy": -0.292}, "vCPU_hours": 5.3, "longest_run": "Our DFT code, HSE06 single point (4 atoms, 288 k-points, spin-polarised): 8.2 min on 16 vCPUs (AMD EPYC)", "notes_on_the_results": {"notes": ["Its formation energy is from double hcp La (space group P6_3/mmc) and fcc Ni (space group Fm-3m, antiferromagnetic in the lowest state that our search found in HSE06, unlike the real metal)."]}}, {"method": "HSE06+D3", "program": "our DFT code", "values": {"formation energy": -0.315}, "vCPU_hours": 2.7, "longest_run": "Our DFT code, HSE06+D3 relaxation (4 atoms, 288 k-points, 9 steps): 5.1 min on 16 vCPUs (AMD EPYC)"}, {"method": "HSEsol", "program": "our DFT code", "values": {"formation energy": -0.295}, "vCPU_hours": 3.8, "longest_run": "Our DFT code, HSEsol single point (4 atoms, 288 k-points, spin-polarised): 4.9 min on 16 vCPUs (Intel Xeon)"}, {"method": "PBE0", "program": "our DFT code", "values": {"formation energy": -0.301}, "vCPU_hours": 5.6, "longest_run": "Our DFT code, PBE0 single point (4 atoms, 288 k-points, spin-polarised): 6.3 min on 16 vCPUs (Intel Xeon)", "notes_on_the_results": {"notes": ["Its formation energy is from double hcp La (space group P6_3/mmc) and fcc Ni (space group Fm-3m, antiferromagnetic in the lowest state that our search found in PBE0, unlike the real metal)."]}}, {"method": "r²SCAN0", "program": "our DFT code", "values": {"formation energy": -0.181}, "vCPU_hours": 5.9, "longest_run": "Our DFT code, r²SCAN0 single point (4 atoms, 288 k-points, spin-polarised): 7.8 min on 16 vCPUs (Intel Xeon)", "notes_on_the_results": {"notes": ["Its formation energy is from double hcp La (space group P6_3/mmc) and fcc Ni (space group Fm-3m, antiferromagnetic in the lowest state that our search found in r²SCAN0, unlike the real metal)."]}}, {"method": "r²SCANh", "program": "our DFT code", "values": {"formation energy": -0.267}, "vCPU_hours": 4.6, "longest_run": "Our DFT code, r²SCANh relaxation (4 atoms, 288 k-points, 5 steps): 4.8 min on 16 vCPUs (Intel Xeon)"}], "the RPA": [{"method": "RPA", "program": "VASP 6.6.1", "structure_from": "r²SCAN", "uncertainty_of_the_calculation": {"formation energy": 0.04}, "notes": ["The RPA's orbitals, r²SCAN's and not PBEsol's, were chosen here partly because they matched measured energies and volumes slightly better, in tests that may have included this crystal."], "values": {"formation energy": -0.22}}]}, "without_a_value": [{"methods": ["PBE+U in our DFT code"], "why": "Our set-up doesn't run it: PBE+U's Hubbard U and elements' energies were fitted to oxides, and don't hold in an alloy."}, {"methods": ["SCAN in VASP"], "why": "Our set-up doesn't run it."}, {"methods": ["r²SCAN-L in VASP"], "why": "Our set-up doesn't run it."}, {"methods": ["OFR2 in VASP"], "why": "Our set-up doesn't run it."}, {"methods": ["AFQMC on cohesion, on r²SCAN in our DFT code"], "why": "Our set-up doesn't run it: This set-up of AFQMC has no energy for a free atom of Ni."}, {"methods": ["diffusion Monte Carlo on cohesion, on r²SCAN in our DFT code"], "why": "Our set-up doesn't run it: As it's set up here, diffusion Monte Carlo takes only an insulator without moments, and this crystal isn't one."}]}